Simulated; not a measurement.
{"formula": "Ca6Zn5Ge", "space_group": "Cmmm", "property": "plasma frequency and Fermi velocity", "method": {"name": "r²SCAN", "program": "The DFT code and BoltzTraP2 26.3.1", "known_error": "In our tests on 28 metals, its plasma frequencies missed the measured ones by 13% in the median and were mostly too high, most of all in the magnets Fe and FeSn, at 1.7 and 2.6 times the measured."}, "notes": ["BoltzTraP2 interpolated the bands from 5850 irreducible k-points. The sums over the Fermi surface are at 300 K, without spin–orbit coupling. The plasma frequency is Drude's, unscreened. All electrons are taken to have one mean free path λ, which isn't calculated. Correlations that make electrons heavier are left out."], "structure": {"cell": {"a": 5.14, "b": 15.48, "c": 7.295}, "sites": [["Ca", "4k", 0, 0, 0.2539], ["Ca", "8n", 0, 0.3355, 0.2495], ["Zn", "2b", 0.5, 0, 0], ["Zn", "4i", 0, 0.1674, 0], ["Zn", "4j", 0, 0.1737, 0.5], ["Ge", "2c", 0.5, 0, 0.5]], "relaxed_in": "r²SCAN", "starting_structure": "a calculated one from the Alexandria database"}, "values": {"plasma_frequency_eV": 4.12, "rms_fermi_velocity_1e5_m_per_s": 5.9, "resistivity_times_mean_free_path_1e-16_ohm_m2": 18.5, "lowest_plasma_frequency_eV": 3.69, "highest_plasma_frequency_eV": 4.4, "resistivity_times_mean_free_path_along_best_axis_1e-16_ohm_m2": 16.2, "resistivity_times_mean_free_path_along_worst_axis_1e-16_ohm_m2": 21.7}, "ground_state": {"method": "r²SCAN", "program": "dft", "energy_above_hull_meV_per_atom": 68, "magnetic_order": "none"}, "notes_on_the_results": {"notes": ["The plasma frequency is 4.40 eV along a, 4.25 along b and 3.69 along c, with a root mean square of 4.12. On their own k-mesh, these sums have 0.45 states per eV and atom at the Fermi level.", "The resistivity times λ is 16.2 × 10⁻¹⁶ Ω m² along a, 18.3 along b and 21.7 along c, with a harmonic mean of 18.5."]}, "run_times": {"this_property": ["r²SCAN single point with band energies, 13 runs (12 atoms, 160 k-points): from 11 s (bands at 60 k-points) to 86 s (bands at 2,169 k-points) on 16 vCPUs (AMD EPYC), summing to 8.4 min.", "BoltzTraP2, band interpolation and Boltzmann transport, 5 runs (12 atoms, 7 bands): from 5 s (60 irreducible k-points) to 29 s (2,169 irreducible k-points) on 4 vCPUs (AMD EPYC), summing to 53 s.", "BoltzTraP2, band interpolation and Boltzmann transport (12 atoms, 7 bands, 5,850 irreducible k-points): 1.7 min on 32 vCPUs (AMD EPYC).", "Together these used 3.2 vCPU-hours."]}}